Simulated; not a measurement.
{"formula": "RbLaCdTe3", "space_group": "Cmcm", "property": "refractive index and optical absorption", "method": {"name": "r²SCAN+rVV10 by independent particles, moved to HSE06's gap, without excitons, local fields, phonons or spin–orbit coupling", "program": "dft", "known_error": "In our tests on 54 crystals with direct gaps over 1.2 eV, it missed the refractive index measured below the gap by 3% on average, while Abbe numbers were about a quarter too high, and absorption near the edge was often only half the measured."}, "notes": ["If p, d or f levels of Te form a band edge, spin–orbit coupling mixes them, which can brighten a weak or forbidden transition, though not one that parity forbids, and can shrink the spread between polarisations. r²SCAN+rVV10 misplaces the f levels of La, so the transitions from or to them are unreliable.", "The onsets share the error of HSE06's gap. In our tests on 150 semiconductors to which it gave 1 to 4 eV, HSE06 missed the measured gap by 0.3 eV on average, and was up to about 1 eV too narrow in ionic ones.", "The remaining notes are on the crystal's structure and ground state.", "The gap in r²SCAN+rVV10 is typically 20 to 30% too narrow, by our tests.", "With spin–orbit coupling a gap in r²SCAN+rVV10 is usually too narrow, so it needn't be nearer the real one than the gap without."], "caution": "Some of these results are doubtful; see the notes after them.", "structure": {"cell": {"a": 4.642, "b": 15.897, "c": 12.172}, "sites": [["Rb", "4c", 0, 0.2498, 0.25], ["La", "4a", 0, 0, 0], ["Cd", "4c", 0, 0.5371, 0.25], ["Te", "4c", 0, 0.9278, 0.25], ["Te", "8f", 0, 0.3653, 0.558]], "relaxed_in": "r²SCAN+rVV10", "starting_structure": "a calculated one, made by putting other elements into a structure from the Materials Project or the Crystallography Open Database and relaxing it with the learned potential PET-OMat"}, "values": {"refractive_index_at_long_wavelengths": 2.52, "electronic_permittivity": 6.37, "refractive_index_at_589_nm": 2.8, "refractive_index_at_589_nm_by_polarisation": {"along a": 2.86, "along b": 2.69, "along c": 2.85}, "birefringence_at_long_wavelengths": 0.112, "birefringence_at_589_nm": 0.17, "abbe_number": null, "onset_of_direct_absorption_at_1_per_μm_eV": 2.57, "onset_above_band_gap_eV": 0.19, "onset_of_direct_absorption_at_10_per_μm_eV": 2.95, "direct_absorption_at_589_nm_per_μm": 0, "efficiency_of_an_ideal_solar_cell_0.5_μm_thick_by_direct_absorption_percent": 10.8}, "ground_state": {"method": "r²SCAN+rVV10", "program": "dft", "energy_above_hull_meV_per_atom": 0, "magnetic_order": "none"}, "notes_on_the_results": {"notes": ["Every transition is moved up by 0.33 eV, which makes the least direct gap 2.40 eV, as in HSE06. That is also its band gap, to within 0.02 eV.", "The transition across r²SCAN+rVV10's least direct gap, at Γ, is weak: its Kane energy 2|p|²/m is 0.28 eV, as a mean over polarisations (0.83 along a, 0.00 along b and 0.00 along c). The first transition at that point whose mean Kane energy is 1 eV or more lies 0.12 eV higher.", "Some polarisation reaches 1 per μm at 2.52 eV, and at 2.60 eV all of them do, a spread of 0.08 eV. By axis, it is first reached at 2.59 eV along a, 2.52 eV along b and 2.60 eV along c.", "Up to 9 eV, the mean ε₂, smoothed by 0.1 eV, has peaks of 9.9 at 4.1 eV and 8.9 at 5.4 eV.", "The mean index rises by 0.3604 from 656 to 486 nm, for an Abbe number of 5.0, which doesn't count, since the crystal absorbs at or near those wavelengths.", "Sunlight (AM1.5G) offers 7.8 mA/cm² above the band gap of 2.38 eV, of which a film 500 nm thick on a mirror, with no reflection at its front, absorbs 5.7. With only the radiative loss of a perfect absorber with that gap, a film's efficiency would be 10.8%.", "Spin–orbit coupling, which is left out, narrows the least direct gap by 0.26 eV, and may move the onsets by as much."]}, "run_times": {"this_property": ["HSE06 single point with band energies (12 atoms, 24 k-points, bands at 4 k-points): 37 s on 16 vCPUs (Intel Xeon).", "r²SCAN+rVV10 single point with independent-particle optics (12 atoms, 48 k-points, 24-point k-mesh for the optics, 188 bands, k·p interpolation between the k-points): 3.7 min on 4 vCPUs (Intel Xeon).", "r²SCAN+rVV10 single point with independent-particle optics (12 atoms, 48 k-points, 1 k-point for the optics, 50 empty bands): 53 s on 4 vCPUs (Intel Xeon).", "Together these used 28 vCPU-minutes."]}}